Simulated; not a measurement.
{"formula": "La6FeSn2", "space_group": "P-62m", "property": "orbital make-up of the electronic states", "method": {"name": "r²SCAN, with Löwdin's projections of the states", "program": "our DFT code", "known_error": "In our tests on 61 crystals, our DFT code and VASP agreed within 0.05 eV on a centre and 1 point on a share nine times in ten, but another choice of orbitals often changes a share by 10 to 60% of itself, and typically moves a centre by 0.1 eV, or by 0.3 for an early metal's d and 0.7 for a metal's p."}, "notes": ["Our DFT code projects the states on free atoms' orbitals, made orthogonal by Löwdin's method, and our own script averages over energy, so counts and shares are approximate.", "A shell's centre is the mean energy of the middle 80% of its filled states, over all its element's atoms, and its marks are the means around their 10% and 90% points. Its count includes its share of the bonds, so a formally empty shell has one too.", "Energies are from the Fermi level, and states are counted down to −12 eV, or −17 for La 5d, Sn 5s and Sn 5p. A shell may have gaps between its marks, so its centre is a mean and needn't be a level. Weight in a distant band can pull a mark far out, and the centre too.", "Densities of states are of both spins, and are converged to about 5%, except beside narrow peaks and in dips. Those at the Fermi level are averaged over about 0.1 eV, so beside a steep edge they take in its tail.", "The rest of the states lies in shells that aren't named, such as most elements' outer s, or in no orbital, as between the atoms. Most metals' empty p shells aren't projected on, so their neighbours' counts and shares take in part of that weight.", "The d shell of La is wide enough to take in part of the neighbours' states, so its weight in the filled states and at the Fermi level can be too high.", "The f shell of La is empty in the free atom, so its count is mixed in from other states, and its weight in the filled states and at the Fermi level depends much on the projection.", "These states are calculated without spin–orbit coupling, which would split Sn 5p.", "The remaining notes are on the crystal's structure and ground state.", "r²SCAN puts the magnetic metals Cr, Fe and Co too low in energy beside many of their compounds, so one that has been made can seem unstable, most of all where that element is among its competing phases.", "r²SCAN can give a metal moments that are too large, or that the real one lacks, and can choose the wrong order."], "caution": "The crystal's structure or ground state is in some doubt; see the notes after the results.", "values": {"filled_shells": {"La 5d": {"electrons_per_atom": 2.2, "centre_eV": -1.5, "lower_mark_eV": -4.1, "upper_mark_eV": -0.5}, "La 4f": {"electrons_per_atom": 0.1, "centre_eV": -1.1, "lower_mark_eV": -2.8, "upper_mark_eV": -0.3}, "Fe 3d": {"electrons_per_atom": 6.6, "centre_eV": -2.77, "lower_mark_eV": -3.5, "upper_mark_eV": -0.8}, "Sn 5s": {"electrons_per_atom": 1.3, "centre_eV": -7.11, "lower_mark_eV": -7.4, "upper_mark_eV": -6.7}, "Sn 5p": {"electrons_per_atom": 3.0, "centre_eV": -1.77, "lower_mark_eV": -2.6, "upper_mark_eV": -0.9}}, "states_at_the_fermi_level_per_eV_per_atom": 0.63, "mean_states_per_eV_per_atom_in_ranges_from_the_fermi_level": {"−1.5 to 0 eV": 1.02, "−0.3 to 0 eV": 0.54, "0 to 0.3 eV": 0.99, "0 to 1.5 eV": 1.43}, "shares_at_the_fermi_level_percent": {"La 5d": 65, "Fe 3d": 8, "La 4f": 8, "Sn 5p": 5, "the rest": 14}, "states_at_the_fermi_level_per_eV_per_atom_of_its_element": {"La 5d": 0.62, "La 4f": 0.072, "Fe 3d": 0.45, "Sn 5s": 0.008, "Sn 5p": 0.14}}, "structure": {"cell": {"a": 8.332, "c": 4.758}, "sites": [["La", "3f", 0.4219, 0, 0], ["La", "3g", 0.7815, 0, 0.5], ["Fe", "1a", 0, 0, 0], ["Sn", "2d", "1/3", "2/3", 0.5]], "relaxed_in": "r²SCAN", "starting_structure": "a calculated one from the Alexandria database"}, "ground_state": {"method": "r²SCAN", "program": "our DFT code", "energy_above_hull_meV_per_atom": 27, "magnetic_order": "antiferromagnetic"}, "notes_on_the_results": {"notes": ["Within 1.5 eV of the Fermi level the density of states, per eV and atom and averaged over about 0.1 eV, is highest (2.82) at the upper end of that range. Within 1.5 eV of the Fermi level it is lowest (0.34) at −0.50 eV.", "The remaining notes are on the crystal's structure and ground state.", "In its magnetic order, a distortion shifts atoms by up to 0.01 Å, which is averaged out in the structure that is given."]}, "run_times": {"this_property": ["Our DFT code, r²SCAN single point with density of states (18 atoms, 5×5×5 k-mesh, 9×9×9 k-mesh for the density of states, spin-polarised): 8.6 min on 16 vCPUs (Intel Xeon)."]}}